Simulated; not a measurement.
{"formula": "RhIrGa2", "space_group": "Fm-3m", "property": "plasma frequency and Fermi velocity", "method": {"name": "r²SCAN", "program": "The DFT code and BoltzTraP2 26.3.1", "known_error": "In our tests on 28 metals, its plasma frequencies missed the measured ones by 13% in the median and were mostly too high, most of all in the magnets Fe and FeSn, at 1.7 and 2.6 times the measured."}, "notes": ["BoltzTraP2 interpolated the bands from 328 irreducible k-points. The sums over the Fermi surface are at 300 K, without spin–orbit coupling. The plasma frequency is Drude's, unscreened. All electrons are taken to have one mean free path λ, which isn't calculated. Correlations that make electrons heavier are left out."], "values": {"plasma_frequency_eV": 5.26, "rms_fermi_velocity_1e5_m_per_s": 5.94, "resistivity_times_mean_free_path_1e-16_ohm_m2": 14.4}, "structure": {"cell": {"a": 6.031}, "sites": [["Rh", "4a", 0, 0, 0], ["Ir", "4b", 0.5, 0.5, 0.5], ["Ga", "8c", 0.25, 0.25, 0.25]], "relaxed_in": "r²SCAN", "starting_structure": "a calculated one from the Open Quantum Materials Database"}, "ground_state": {"method": "r²SCAN", "program": "dft", "energy_above_hull_meV_per_atom": 0, "magnetic_order": "none"}, "notes_on_the_results": {"notes": ["On their own k-mesh, these sums have 0.41 states per eV and atom at the Fermi level."]}, "run_times": {"this_property": ["r²SCAN single point with band energies, 5 runs (4 atoms, 9×9×9 k-mesh): from 5 s (bands at 328 k-points) to 10 s (bands at 320 k-points) on 4 vCPUs (AMD EPYC), summing to 36 s.", "BoltzTraP2, band interpolation and Boltzmann transport, 3 runs (4 atoms, 4 bands): from 11 s (56 irreducible k-points) to 15 s (328 irreducible k-points) on 4 vCPUs (AMD EPYC), summing to 39 s.", "Together these used 5.0 vCPU-minutes."]}}